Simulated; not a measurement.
{"formula": "V6O13", "space_group": "Fmmm", "property": "magnetic ground state among collinear orders", "method": {"name": "r²SCAN+U (U = 1 eV on V)", "program": "dft", "known_error": "On oxides and halides with a U in our tests, it told rightly whether a magnet has a net moment or is an antiferromagnet in 158 of 184, missed measured ordered moments by 0.3 μB on average, and gave an order to 10 of 11 that really have none."}, "notes": ["The moments are spins alone, and a site's is that within a sphere whose radius is about 0.4 of its atom's shortest bond.", "A label such as V1 counts that element's sites, in the structure's order.", "A real form can lie above another if it is made at high pressure or temperature. DFT can also misrank two forms, as r²SCAN puts rutile above anatase, and hcp Co above bcc.", "A U can give moments to a compound with one d electron that really has none, as it does the metal SrVO₃, and VO₂, whose ions really pair."], "caution": "Some of these results are doubtful; see the notes after them.", "values": {"magnetic_order": "antiferromagnetic", "kind_of_order_is_decided_in_this_method": false, "net_moment_μB_per_formula_unit": 0.0, "site_moments_μB": {"V1": [0.81, -0.81], "V2": [0.48, -0.48], "O1": [0.18, -0.18], "O2": [0.11, -0.11], "O3": [0.14, -0.14], "O4": [0.08, -0.08]}, "list_of_orders": [{"order": "the ground state's order (spins opposed in none of the V1–V1 pairs at 3.03 Å, all of the V2–V2 pairs at 3.27 Å and none of the V1–V2 pairs at 3.61 Å)", "energy_meV_per_magnetic_atom": -0.5}, {"order": "parallel spins", "energy_meV_per_magnetic_atom": 0}, {"order": "spins opposed in none of the V1–V1 pairs at 3.03 Å, all of the V2–V2 pairs at 3.27 Å and half of the V1–V2 pairs at 3.61 Å", "energy_meV_per_magnetic_atom": 7.3}]}, "structure": {"cell": {"a": 3.681, "b": 11.822, "c": 19.855}, "sites": [["V", "8h", 0, 0.1485, 0], ["V", "16m", 0, 0.1472, 0.1819], ["O", "4a", 0, 0, 0], ["O", "8h", 0, 0.3209, 0], ["O", "8i", 0, 0, 0.1973], ["O", "16m", 0, 0.1517, 0.0993], ["O", "16m", 0, 0.1769, 0.2983]], "relaxed_in": "r²SCAN+U (U = 1 eV on V)", "starting_structure": "a calculated one from the Materials Project"}, "ground_state": {"method": "r²SCAN+U", "program": "dft", "energy_above_hull_meV_per_atom": 14}, "notes_on_the_results": {"notes": ["By their coarse meshes of k-points, the list's energies can be several meV off.", "The crystal lies 14 meV per atom above another structure of this formula, a measured one (COD 1542187) in space group C2/m.", "The magnetic order is undecided, since the lowest states are too close to rank with confidence. One of them has a net moment of 4.0 μB per formula unit, and the values are for another. Spins are parallel out to 3.05 Å, and opposed in all of the V2–V2 pairs at 3.27 Å and in none at 3.48 Å. The spins form (001) layers 2.7 to 3.6 Å apart, three up and three down. The pairs that O bridges at over 140° are V–O–V at 3.48 to 3.68 Å (148 to 180°), all parallel.", "This is the lowest state found from 30 collinear starts. The list's distances and energies, per V, are from rougher runs with fewer k-points, on the structure relaxed from parallel spins. With the full k-points, and relaxed only where that promised a gain, this state lies 0.6 meV per V below parallel spins. The list leaves out further states, from +7.7 up.", "The electrons with a U may settle in several states, and this is the lowest that a search found in this cell.", "The crystal comes out as a metal with its U, which suits insulators: a U favours moments, and an order of charges or orbitals that would open a gap can be missed."]}}